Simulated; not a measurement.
{"material": "amorphous Si₅₂B₂₈Ge₁₂Sr₈ oxide", "family": "silicate glasses and oxynitrides", "design": {"base": "Si", "second": "B", "second_percent": 28, "third": "Sr", "third_percent": 8, "fourth": "Ge", "fourth_percent": 12, "nitrogen": 0}, "nominal_atomic_percent": {"B": 10.07, "Ge": 4.32, "O": 64.03, "Si": 18.71, "Sr": 2.88}, "method": "One cell of this glass, which learned potentials quenched from the melt and DFT then relaxed. One cell's values scatter about the glass's. Springs kept the hot anions from pairing. So fast a quench leaves more disorder than a real glass has, and the composition may really crystallise or unmix. VASP then calculated the cells in r²SCAN+rVV10 at one k-point, without spin. A cell counts as relaxed if no force is over 0.15 eV/Å. A learned potential proposes how the ions follow a strain or a field, and directions in which it slides are pinned. That can leave one cell's modulus a fifth too high. The moduli are Voigt's averages, an upper bound. Neighbours are counted within 1.32 times the cation's usual distance to its three nearest anions, and their means are over the cations. The mean bond length averages each kind of bond's median. The formation energy is from the elements' crystals and molecules, whose runs had their own cutoff and k-meshes, with no correction. The electrons' responses are plain r²SCAN's. The spectrum is of independent electrons on a finer mesh, with the empty bands raised by HSE06's shift. Tauc's line is fitted where α is 30,000 to 200,000 per cm, and no gap is given where it ends well below the cells' lowest transitions. The index is at 633 nm, from ε∞ in a finite field, with that spectrum's dispersion.", "check_against_measurements": {"summary": "Against measurements on dense films and bulk glasses of oxides and oxynitrides, this method's mean error, and its root-mean-square error in a change, were: density 1% low and 5% (45 cases); Young's modulus 18% low and 21% (29 cases); index 1% high and 3% (34 cases); dielectric constant κ 3% low and 37% (76 cases); Tauc gap 13% low and 23% (31 cases, and 1 with no value). Over amorphous materials of all sorts, they were 1% high and 2% for 50 bond lengths, and 1% high and 13% for 53 coordination numbers. No formation energy or thermal conductivity was compared.", "properties": {"density": {"bar": "met", "least_change_taken_as_resolved": "12%"}, "Young's modulus": {"bar": "missed, with an error in a change of 21% (23% among films), against a bar of 11% and 64% for predicting no change", "least_change_taken_as_resolved": "26%"}, "refractive index": {"bar": "missed, with an error in a change of 4.1% among films, against a bar of 3.5% and 19% for predicting no change", "least_change_taken_as_resolved": "7%"}, "dielectric constant κ": {"bar": "missed, with an error in a change of 37% (45% among films), against a bar of 15% and 90% for predicting no change", "least_change_taken_as_resolved": "45%"}, "Tauc gap": {"bar": "missed, with an error in a change of 23%, against a bar of 9% and 39% for predicting no change", "least_change_taken_as_resolved": "26%"}, "mean bond length": {"bar": "missed, with an error in a change of 2.7% among films, against a bar of 2% and 22% for predicting no change", "least_change_taken_as_resolved": "4%"}, "mean coordination number": {"bar": "missed, with an error in a change of 13% (15% among films), against a bar of 10% and 69% for predicting no change", "least_change_taken_as_resolved": "17%"}}}, "atoms_in_the_cell": {"B": 10, "Ge": 4, "O": 64, "Si": 19, "Sr": 3}, "density_g_per_cm3": 2.439, "youngs_modulus_gpa": 40.65, "mean_coordination": 3.861, "mean_bond_length_angstrom": 1.703, "formation_energy_ev_per_atom": -2.738, "bulk_modulus_gpa": 24.154, "shear_modulus_gpa": 16.667, "failures": [], "structure_from_the_learned_potential": {"cubic_cell_side_angstrom": 11.533, "positions_angstrom": {"B": [[11.4, 7.637, 8.67], [1.797, 7.326, 10.21], [1.877, 9.78, 6.562], [5.917, 6.671, 6.426], [7.756, 5.246, 10.613], [5.909, 10.261, 6.23], [3.053, 5.143, 1.618], [3.917, 10.449, 7.635], [2.691, 11.289, 3.345], [0.145, 9.912, 4.882]], "Ge": [[9.604, 5.34, 1.179], [4.821, 1.485, 2.719], [8.822, 0.937, 6.889], [3.227, 3.72, 4.069]], "O": [[0.882, 6.183, 5.777], [6.522, 8.546, 9.285], [9.602, 9.011, 2.433], [9.91, 2.322, 6.756], [9.948, 2.123, 1.077], [4.319, 2.388, 4.158], [2.545, 10.409, 7.605], [6.977, 1.873, 10.783], [10.97, 1.957, 3.518], [2.594, 1.98, 9.95], [7.951, 1.334, 8.359], [9.649, 10.971, 7.06], [7.749, 1.004, 5.493], [7.11, 8.287, 3.045], [4.614, 2.427, 1.349], [6.472, 7.527, 5.544], [0.013, 8.545, 4.87], [0.521, 3.592, 10.587], [10.542, 11.15, 1.326], [7.068, 10.955, 9.877], [11.057, 10.673, 3.968], [11.442, 6.334, 8.22], [2.892, 7.97, 10.695], [4.595, 8.424, 3.892], [1.558, 3.32, 3.868], [8.426, 2.388, 3.303], [0.264, 0.983, 10.961], [6.754, 6.079, 7.364], [6.335, 0.805, 3.233], [10.49, 8.514, 8.287], [3.57, 4.931, 2.863], [1.628, 5.997, 10.434], [0.316, 1.791, 8.531], [0.896, 8.094, 9.511], [5.335, 7.986, 0.078], [6.753, 10.157, 7.315], [9.345, 0.481, 10.546], [3.864, 11.509, 2.725], [9.088, 7.392, 4.515], [11.12, 5.724, 0.404], [4.566, 10.489, 6.409], [3.769, 6.015, 0.821], [0.766, 1.776, 5.862], [8.764, 6.666, 1.857], [4.63, 10.421, 8.8], [2.436, 5.516, 7.779], [7.503, 6.598, 10.765], [4.576, 6.433, 6.457], [8.696, 11.33, 3.273], [7.104, 4.554, 9.579], [0.854, 10.464, 5.966], [2.373, 9.968, 3.637], [3.365, 4.261, 5.715], [0.329, 4.021, 7.156], [1.909, 4.576, 1.122], [6.427, 9.969, 5.007], [3.244, 8.472, 1.653], [10.024, 4.273, 2.484], [2.186, 7.419, 3.851], [5.232, 6.332, 9.559], [8.608, 4.608, 11.438], [4.851, 4.331, 7.999], [2.167, 8.476, 6.287], [1.794, 0.713, 3.685]], "Si": [[3.141, 8.591, 3.244], [0.899, 4.933, 11.408], [0.886, 5.501, 7.257], [8.708, 7.779, 3.048], [9.846, 2.68, 2.606], [1.296, 7.603, 5.184], [6.135, 8.536, 4.274], [6.031, 5.284, 8.603], [6.233, 10.075, 8.879], [7.786, 1.002, 3.862], [6.159, 7.41, 10.362], [9.977, 10.533, 2.73], [1.048, 2.136, 10.026], [0.875, 1.905, 4.247], [10.381, 0.822, 0.242], [3.778, 5.1, 6.985], [3.805, 7.584, 0.443], [11.477, 2.469, 7.078], [7.828, 0.895, 9.934]], "Sr": [[8.893, 8.607, 6.486], [11.295, 10.758, 8.805], [4.78, 2.64, 10.632]]}}, "structure_relaxed_by_dft": {"cubic_cell_side_angstrom": 11.475, "positions_angstrom": {"B": [[11.342, 7.613, 8.627], [1.834, 7.311, 10.124], [1.85, 9.677, 6.554], [5.887, 6.646, 6.387], [7.791, 5.211, 10.541], [5.862, 10.265, 6.184], [3.092, 5.126, 1.614], [3.883, 10.378, 7.618], [2.636, 11.209, 3.304], [0.111, 9.827, 4.885]], "Ge": [[9.586, 5.327, 1.196], [4.748, 1.449, 2.671], [8.74, 0.922, 6.856], [3.212, 3.684, 4.046]], "O": [[0.907, 6.093, 5.724], [6.558, 8.506, 9.186], [9.535, 8.966, 2.394], [9.84, 2.293, 6.689], [9.894, 2.129, 1.09], [4.282, 2.33, 4.139], [2.514, 10.298, 7.605], [6.95, 1.896, 10.78], [10.882, 1.934, 3.537], [2.581, 1.99, 9.854], [7.888, 1.351, 8.333], [9.574, 10.902, 7.041], [7.646, 1.0, 5.468], [7.038, 8.262, 3.003], [4.467, 2.425, 1.33], [6.41, 7.553, 5.537], [0.007, 8.458, 4.83], [0.519, 3.596, 10.53], [10.51, 11.1, 1.336], [7.037, 10.915, 9.858], [10.973, 10.606, 3.98], [11.388, 6.318, 8.154], [2.948, 7.94, 10.591], [4.54, 8.404, 3.886], [1.531, 3.313, 3.851], [8.347, 2.399, 3.298], [0.284, 0.991, 10.931], [6.746, 6.045, 7.3], [6.286, 0.791, 3.143], [10.394, 8.476, 8.3], [3.59, 4.917, 2.87], [1.639, 5.989, 10.375], [0.274, 1.764, 8.502], [0.932, 8.08, 9.424], [5.379, 7.976, 0.055], [6.716, 10.185, 7.268], [9.308, 0.494, 10.5], [3.817, 11.403, 2.685], [9.001, 7.414, 4.518], [11.107, 5.732, 0.446], [4.514, 10.451, 6.382], [3.815, 6.005, 0.823], [0.78, 1.741, 5.851], [8.686, 6.616, 1.869], [4.608, 10.349, 8.778], [2.432, 5.464, 7.767], [7.545, 6.57, 10.682], [4.552, 6.377, 6.421], [8.634, 11.28, 3.261], [7.135, 4.521, 9.509], [0.806, 10.362, 5.989], [2.299, 9.895, 3.608], [3.348, 4.192, 5.706], [0.314, 3.982, 7.145], [1.95, 4.558, 1.105], [6.377, 9.976, 4.958], [3.252, 8.456, 1.608], [9.996, 4.27, 2.512], [2.166, 7.342, 3.774], [5.258, 6.301, 9.504], [8.635, 4.575, 11.375], [4.855, 4.283, 7.97], [2.161, 8.388, 6.232], [1.762, 0.709, 3.642]], "Si": [[3.105, 8.541, 3.198], [0.923, 4.927, 11.356], [0.888, 5.453, 7.22], [8.633, 7.756, 3.036], [9.78, 2.68, 2.621], [1.293, 7.515, 5.12], [6.084, 8.533, 4.245], [6.046, 5.24, 8.547], [6.22, 10.045, 8.837], [7.706, 1.003, 3.834], [6.201, 7.385, 10.285], [9.916, 10.481, 2.727], [1.033, 2.137, 9.97], [0.858, 1.891, 4.234], [10.338, 0.831, 0.257], [3.767, 5.044, 6.963], [3.847, 7.567, 0.414], [11.401, 2.435, 7.042], [7.788, 0.916, 9.915]], "Sr": [[8.77, 8.543, 6.539], [11.243, 10.69, 8.775], [4.747, 2.629, 10.56]]}}, "run_times": ["melt and quench on the learned potential PET-MAD-S 1.6 (with VASP's single points, to correct its pressure), 6 runs (98 to 100 atoms): 5,248 to 8,824 s each on 4 vCPUs (AMD EPYC, Intel Xeon).", "r²SCAN+rVV10 relaxation in VASP, 6 runs (98 to 100 atoms): 411 to 1,525 s each on 16 vCPUs (AMD EPYC, Intel Xeon).", "r²SCAN response to a field in VASP, 4 runs (100 atoms): 1,195 to 1,923 s each on 16 vCPUs (AMD EPYC).", "r²SCAN response to a field in VASP (again, by damped steps, as the Born charges had missed their sum rule), 2 runs (100 atoms): 1,180 to 2,318 s each on 16 vCPUs (AMD EPYC, Intel Xeon).", "r²SCAN+rVV10 force constants in VASP, 4 runs (100 atoms): 841 to 1,631 s each on 16 vCPUs (AMD EPYC).", "r²SCAN+rVV10 elastic constants in VASP, 6 runs (98 to 100 atoms): 1,413 to 2,130 s each on 16 vCPUs (AMD EPYC).", "HSE06 levels in VASP, 4 runs (100 atoms): 159 to 213 s each on 16 vCPUs (AMD EPYC, Intel Xeon).", "r²SCAN optical spectrum in VASP, 4 runs (100 atoms): 497 to 882 s each on 16 vCPUs (AMD EPYC)."]}